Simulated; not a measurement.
{"material": "amorphous Sn₄₇Zn₄₀In₁₃ oxide", "family": "amorphous oxide semiconductors", "design": {"base": "Sn", "second": "In", "second_percent": 13, "third": "Zn", "third_percent": 40, "fourth": null, "fourth_percent": 0}, "nominal_atomic_percent": {"In": 5.13, "O": 60.55, "Sn": 18.54, "Zn": 15.78}, "method": "One cell of this glass, which learned potentials quenched from the melt and DFT then relaxed. One cell's values scatter about the glass's. Springs kept the hot anions from pairing. So fast a quench leaves more disorder than a real glass has, and the composition may really crystallise or unmix. VASP then calculated the cells in r²SCAN+rVV10 at one k-point, without spin. A cell counts as relaxed if no force is over 0.15 eV/Å. A learned potential proposes how the ions follow a strain or a field, and directions in which it slides are pinned. That can leave one cell's modulus a fifth too high. The moduli are Voigt's averages, an upper bound. Neighbours are counted within 1.32 times the cation's usual distance to its three nearest anions, and their means are over the cations. The mean bond length averages each kind of bond's median. The formation energy is from the elements' crystals and molecules, whose runs had their own cutoff and k-meshes, with no correction. The electrons' responses are plain r²SCAN's. The spectrum is of independent electrons on a finer mesh, with the empty bands raised by HSE06's shift. Tauc's line is fitted where α is 30,000 to 200,000 per cm, and no gap is given where it ends well below the cells' lowest transitions. The index is at 633 nm, from ε∞ in a finite field, with that spectrum's dispersion.", "check_against_measurements": {"summary": "Against measurements on dense films and bulk glasses of oxides and oxynitrides, this method's mean error, and its root-mean-square error in a change, were: density 1% low and 5% (45 cases); Young's modulus 18% low and 21% (29 cases); index 1% high and 3% (34 cases); dielectric constant κ 3% low and 37% (76 cases); Tauc gap 13% low and 23% (31 cases, and 1 with no value). Over amorphous materials of all sorts, they were 1% high and 2% for 50 bond lengths, and 1% high and 13% for 53 coordination numbers. No formation energy or thermal conductivity was compared.", "properties": {"density": {"bar": "met", "least_change_taken_as_resolved": "12%"}, "Young's modulus": {"bar": "missed, with an error in a change of 21% (23% among films), against a bar of 11% and 64% for predicting no change", "least_change_taken_as_resolved": "26%"}, "refractive index": {"bar": "missed, with an error in a change of 4.1% among films, against a bar of 3.5% and 19% for predicting no change", "least_change_taken_as_resolved": "7%"}, "dielectric constant κ": {"bar": "missed, with an error in a change of 37% (45% among films), against a bar of 15% and 90% for predicting no change", "least_change_taken_as_resolved": "57%"}, "mean bond length": {"bar": "missed, with an error in a change of 2.7% among films, against a bar of 2% and 22% for predicting no change", "least_change_taken_as_resolved": "4%"}, "mean coordination number": {"bar": "missed, with an error in a change of 13% (15% among films), against a bar of 10% and 69% for predicting no change", "least_change_taken_as_resolved": "17%"}}}, "atoms_in_the_cell": {"In": 4, "O": 60, "Sn": 19, "Zn": 16}, "density_g_per_cm3": 6.452, "youngs_modulus_gpa": 109.168, "mean_coordination": 5.385, "mean_bond_length_angstrom": 2.068, "formation_energy_ev_per_atom": -1.703, "bulk_modulus_gpa": 121.681, "shear_modulus_gpa": 40.419, "failures": [], "structure_from_the_learned_potential": {"cubic_cell_side_angstrom": 10.681, "positions_angstrom": {"In": [[1.944, 4.907, 4.783], [10.068, 3.332, 10.385], [5.481, 1.213, 10.311], [3.921, 9.868, 7.597]], "O": [[0.101, 3.552, 1.642], [8.139, 4.055, 2.186], [8.483, 3.066, 5.004], [4.457, 9.236, 3.278], [6.868, 2.112, 8.925], [4.643, 0.849, 6.671], [7.292, 9.081, 1.816], [9.265, 1.454, 10.479], [9.199, 6.423, 1.447], [8.978, 1.16, 2.708], [7.307, 8.381, 7.705], [6.208, 6.971, 10.371], [3.678, 6.453, 3.426], [6.263, 3.51, 6.666], [0.215, 3.533, 4.268], [1.518, 1.256, 2.599], [4.822, 8.773, 5.901], [6.677, 1.307, 1.418], [0.687, 4.558, 6.587], [9.267, 2.798, 7.952], [1.282, 7.654, 0.485], [1.37, 1.75, 6.916], [0.923, 5.945, 3.097], [6.039, 3.585, 3.868], [1.933, 8.507, 3.094], [3.867, 7.693, 0.816], [8.021, 5.467, 7.038], [7.849, 0.358, 6.851], [7.408, 10.384, 9.963], [9.947, 9.038, 6.123], [10.089, 10.333, 8.476], [2.202, 10.295, 0.913], [6.617, 6.674, 2.395], [3.475, 3.662, 5.809], [2.141, 10.446, 8.843], [2.867, 3.794, 3.182], [3.788, 1.009, 4.152], [3.999, 2.681, 8.795], [6.944, 0.76, 4.446], [3.174, 5.178, 8.779], [5.679, 4.599, 9.148], [9.516, 9.213, 3.463], [10.096, 9.793, 0.781], [1.261, 2.237, 10.324], [3.924, 2.329, 0.765], [8.809, 5.978, 4.171], [7.378, 8.572, 4.842], [0.33, 7.357, 8.349], [0.261, 5.092, 9.807], [5.101, 6.269, 7.286], [3.33, 8.023, 8.625], [6.067, 6.055, 4.866], [4.744, 10.039, 9.704], [2.276, 9.42, 6.147], [8.814, 7.821, 9.715], [2.445, 6.699, 5.787], [8.299, 4.574, 10.09], [10.19, 0.945, 5.298], [5.457, 4.618, 1.196], [2.582, 4.857, 0.798]], "Sn": [[2.97, 9.095, 10.3], [8.499, 0.901, 8.673], [8.643, 10.257, 5.073], [7.199, 5.532, 0.796], [4.464, 4.305, 7.403], [10.35, 2.875, 6.166], [7.476, 4.018, 8.35], [6.317, 7.465, 6.254], [2.048, 2.885, 1.566], [2.403, 6.664, 1.881], [9.929, 4.856, 2.887], [8.196, 7.726, 3.138], [3.217, 8.154, 4.623], [4.126, 4.091, 10.417], [7.389, 2.32, 3.061], [8.334, 0.014, 1.122], [10.348, 6.86, 10.397], [9.354, 8.466, 7.897], [7.433, 4.707, 5.246]], "Zn": [[6.407, 1.558, 6.421], [0.586, 0.288, 10.407], [2.967, 10.57, 2.698], [5.22, 5.348, 3.091], [1.854, 7.75, 7.266], [10.643, 1.688, 3.478], [4.727, 6.715, 9.143], [0.683, 10.502, 6.741], [2.301, 1.753, 8.731], [5.272, 10.432, 4.594], [5.448, 8.256, 1.84], [6.916, 8.574, 9.733], [0.446, 9.298, 2.272], [3.01, 1.624, 5.864], [4.277, 2.83, 3.939], [1.293, 5.21, 8.23]]}}, "structure_relaxed_by_dft": {"cubic_cell_side_angstrom": 10.671, "positions_angstrom": {"In": [[1.953, 4.898, 4.786], [10.055, 3.333, 10.383], [5.463, 1.2, 10.294], [3.915, 9.839, 7.59]], "O": [[0.098, 3.532, 1.655], [8.138, 4.049, 2.172], [8.481, 3.069, 5.004], [4.458, 9.204, 3.232], [6.859, 2.12, 8.938], [4.613, 0.874, 6.765], [7.285, 9.078, 1.815], [9.272, 1.443, 10.458], [9.196, 6.431, 1.455], [8.973, 1.156, 2.692], [7.276, 8.39, 7.692], [6.194, 6.973, 10.376], [3.675, 6.447, 3.424], [6.251, 3.51, 6.659], [0.22, 3.54, 4.273], [1.552, 1.263, 2.625], [4.818, 8.776, 5.874], [6.664, 1.302, 1.41], [0.701, 4.545, 6.605], [9.254, 2.809, 7.945], [1.296, 7.656, 0.463], [1.361, 1.742, 6.917], [0.928, 5.927, 3.084], [6.042, 3.585, 3.856], [1.923, 8.474, 3.092], [3.86, 7.659, 0.787], [7.988, 5.493, 7.035], [7.831, 0.366, 6.838], [7.399, 10.379, 9.946], [9.926, 8.998, 6.112], [10.062, 10.307, 8.452], [2.197, 10.276, 0.935], [6.614, 6.667, 2.392], [3.48, 3.649, 5.807], [2.129, 10.443, 8.851], [2.886, 3.786, 3.19], [3.845, 0.98, 4.188], [3.994, 2.694, 8.798], [6.945, 0.767, 4.438], [3.166, 5.191, 8.796], [5.682, 4.612, 9.143], [9.516, 9.213, 3.451], [10.085, 9.756, 0.757], [1.267, 2.247, 10.322], [3.922, 2.318, 0.771], [8.792, 5.974, 4.171], [7.359, 8.567, 4.829], [0.323, 7.342, 8.343], [0.253, 5.102, 9.835], [5.064, 6.283, 7.278], [3.304, 8.018, 8.606], [6.052, 6.05, 4.857], [4.747, 9.993, 9.713], [2.274, 9.413, 6.131], [8.775, 7.798, 9.7], [2.436, 6.692, 5.771], [8.292, 4.578, 10.077], [10.179, 0.941, 5.291], [5.455, 4.611, 1.186], [2.588, 4.853, 0.807]], "Sn": [[2.946, 9.076, 10.294], [8.481, 0.903, 8.657], [8.643, 10.244, 5.069], [7.194, 5.534, 0.794], [4.45, 4.315, 7.407], [10.345, 2.869, 6.163], [7.462, 4.017, 8.341], [6.302, 7.451, 6.247], [2.054, 2.891, 1.569], [2.398, 6.657, 1.874], [9.92, 4.855, 2.892], [8.194, 7.722, 3.128], [3.21, 8.149, 4.608], [4.125, 4.086, 10.41], [7.382, 2.318, 3.039], [8.333, 0.007, 1.107], [10.33, 6.882, 10.398], [9.328, 8.438, 7.887], [7.417, 4.702, 5.244]], "Zn": [[6.36, 1.543, 6.395], [0.582, 0.286, 10.374], [3.02, 10.595, 2.688], [5.202, 5.338, 3.075], [1.839, 7.736, 7.244], [10.637, 1.697, 3.459], [4.7, 6.723, 9.155], [0.675, 10.477, 6.725], [2.294, 1.767, 8.72], [5.342, 10.349, 4.521], [5.454, 8.233, 1.774], [6.874, 8.578, 9.711], [0.481, 9.338, 2.258], [3.014, 1.6, 5.876], [4.288, 2.814, 3.97], [1.284, 5.222, 8.25]]}}, "run_times": ["melt and quench on the learned potential PET-MAD-S 1.6 (with VASP's single points, to correct its pressure), 6 runs (99 to 104 atoms): 3,425 to 9,293 s each on 16 vCPUs (AMD EPYC, Intel Xeon).", "r²SCAN+rVV10 relaxation in VASP, 6 runs (99 to 104 atoms): 1,152 to 2,305 s each on 16 vCPUs (AMD EPYC, Intel Xeon).", "r²SCAN response to a field in VASP, 4 runs (99 to 104 atoms): 1,410 to 4,314 s each on 16 vCPUs (AMD EPYC, Intel Xeon).", "r²SCAN+rVV10 force constants in VASP, 4 runs (99 to 104 atoms): 2,377 to 4,891 s each on 16 vCPUs (AMD EPYC).", "r²SCAN+rVV10 elastic constants in VASP, 6 runs (99 to 104 atoms): 2,711 to 5,080 s each on 16 vCPUs (AMD EPYC, Intel Xeon).", "HSE06 levels in VASP, 4 runs (99 to 104 atoms): 319 to 496 s each on 16 vCPUs (AMD EPYC).", "r²SCAN optical spectrum in VASP, 4 runs (99 to 104 atoms): 2,055 to 3,660 s each on 16 vCPUs (AMD EPYC, Intel Xeon)."]}